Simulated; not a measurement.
{"formula": "RbTi2Cl8", "space_group": "P-1", "property": "magnetic ground state among collinear orders", "method": {"name": "r²SCAN+U+rVV10 (U = 1.4 eV on Ti)", "program": "dft", "known_error": "On oxides and halides with a U in our tests, it told rightly whether a magnet has a net moment or is an antiferromagnet in 158 of 184, missed measured ordered moments by 0.3 μB on average, and gave an order to 10 of 11 that really have none. Its competing phases and elements may have used any of our builds. Put on one zero, their energies agreed within 0.13 meV per atom in nine of ten, but about one magnetic run in fifty ended in another state."}, "notes": ["The moments are spins alone, and a site's is that within a sphere whose radius is about 0.4 of its atom's shortest bond.", "The polarisation is averaged over about 0.1 eV.", "A U can give moments to a compound with one d electron that really has none, as it does the metal SrVO₃, and VO₂, whose ions really pair.", "With a U, an order of the d orbitals can distort a crystal far more than it really does."], "caution": "Some of these results are doubtful; see the notes after them.", "values": {"magnetic_order": "ferromagnetic", "kind_of_order_is_decided_in_this_method": false, "net_moment_μB_per_formula_unit": 1.0, "magnetisation_T": 0.037, "site_moments_μB": {"Ti": 0.43}, "spin_polarisation_at_fermi_level_percent": 100, "whole_band_gap_of_the_insulating_spin_eV": 4.22, "list_of_orders": [{"order": "parallel spins", "energy_meV_per_magnetic_atom": 0}, {"order": "spins opposed in all of the Ti–Ti pairs at 5.60 Å, all at 5.72 Å and none at 5.88 Å", "energy_meV_per_magnetic_atom": 0.9}, {"order": "spins opposed in half of the Ti–Ti pairs at 5.60 Å, none at 5.72 Å and none at 5.88 Å", "energy_meV_per_magnetic_atom": 1.7}, {"order": "spins opposed in half of the Ti–Ti pairs at 5.60 Å, none at 5.72 Å and all at 5.88 Å", "energy_meV_per_magnetic_atom": 1.8}]}, "structure": {"cell": {"a": 6.37, "b": 6.408, "c": 8.863, "alpha": 90.15, "beta": 90.91, "gamma": 119.12}, "sites": [["Rb", "1a", 0, 0, 0], ["Ti", "2i", 0.3361, 0.6698, 0.2602], ["Cl", "2i", 0.0045, 0.6767, 0.3254], ["Cl", "2i", 0.317, 0.3261, 0.3245], ["Cl", "2i", 0.3266, 0.0044, 0.6734], ["Cl", "2i", 0.3355, 0.6713, 0.0062]], "relaxed_in": "r²SCAN+U+rVV10 (U = 1.4 eV on Ti)", "starting_structure": "a calculated one from the Alexandria database"}, "ground_state": {"method": "r²SCAN+U+rVV10", "program": "dft", "energy_above_hull_meV_per_atom": 127}, "notes_on_the_results": {"notes": ["By their coarse meshes of k-points, the list's energies can be several meV off.", "The crystal's relaxation moved far from the starting structure.", "The crystal's relaxation began in space group P-3m1 with 11 atoms in the primitive cell, and didn't keep that symmetry.", "The magnetic order is undecided, since the lowest states are too close to rank with confidence. One of them has opposed spins and no net moment, and the values are for another.", "This is the lowest state found from 22 collinear starts. The list's distances and energies, per Ti, are from rougher runs with fewer k-points, on the structure relaxed from parallel spins. With the full k-points, and relaxed only where that promised a gain, the best other state lies 0.9 meV per Ti higher. The list leaves out further states, from +2.0 up.", "The electrons with a U may settle in several states, and this is the lowest that a search found in this cell. The orbitals with a U have less symmetry than the starting structure, and the atoms were free to follow. A run that starts from free atoms' orbitals, with high parallel spins, ends instead in another metallic state. That lies 18 meV per atom above the lowest state that a search of the orbitals finds, with both on a starting guess that a learned potential had relaxed and DFT hadn't.", "The ground state's Fermi level lies less than 0.1 eV above a gap of about 2.9 eV, with 1 electron between them for every 11 atoms, and about 0.1 eV below a gap of about 0.8 eV, with 1 hole between them for every 11 atoms. It is a half-metal, with its gap in the minority spin.", "The crystal comes out as a metal with its U, which suits insulators: a U favours moments, and an order of charges or orbitals that would open a gap can be missed."]}}